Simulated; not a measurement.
{"formula": "FeGeP6", "space_group": "C2/m", "property": "electric field gradients and quadrupole couplings", "method": {"name": "r²SCAN", "program": "dft", "known_error": "In our tests on 74 crystals, 83 quadrupole couplings of various elements lay typically 10% from the measured ones, and within 25% four times in five, though small ones can be far off."}, "notes": ["The gradients are for atoms at rest. Vzz is the tensor's principal value of largest size. A coupling is the size of eQVzz/h, for the isotope's tabulated quadrupole moment Q (Stone, IAEA, INDC(NDS)-0833, 2021). A site's number counts its element's sites in the structure's order.", "At Fe, P1, P2, P3 and P4, a coarser mesh of k-points may change the gradient by up to a quarter, or by 0.04 × 10²¹ V/m² where it is small.", "The remaining notes are on the crystal's structure and ground state.", "r²SCAN puts the magnetic metals Cr, Fe and Co too low in energy beside many of their compounds, so one that has been made can seem unstable, most of all where that element is among its competing phases."], "caution": "Some of these results are doubtful; see the notes after them.", "structure": {"cell": {"a": 11.237, "b": 8.006, "c": 7.991, "beta": 134.41}, "sites": [["Fe", "4e", 0.25, 0.25, 0], ["Ge", "4f", 0.25, 0.25, 0.5], ["P", "4i", 0.1307, 0, 0.2591], ["P", "4i", 0.1571, 0, 0.0122], ["P", "8j", 0.0215, 0.3622, 0.8794], ["P", "8j", 0.1354, 0.1441, 0.6562]], "relaxed_in": "r²SCAN", "starting_structure": "a calculated one from the Alexandria database"}, "values": {"sites": {"Fe": {"Vzz_1e21_V_per_m2": -2.01, "asymmetry": 0.91}, "Ge": {"Vzz_1e21_V_per_m2": 2.32, "asymmetry": 0.89, "Vzz_axis": "at 78° to its shortest bond (to P)", "isotope": "73Ge", "quadrupole_coupling_size_MHz": 11.0, "highest_NQR_line_MHz": 1.7}, "P1": {"Vzz_1e21_V_per_m2": 4.58, "asymmetry": 0.69}, "P2": {"Vzz_1e21_V_per_m2": -8.83, "asymmetry": 0.83}, "P3": {"Vzz_1e21_V_per_m2": -5.93, "asymmetry": 0.89}, "P4": {"Vzz_1e21_V_per_m2": 6.14, "asymmetry": 0.8}}}, "ground_state": {"method": "r²SCAN", "program": "dft", "energy_above_hull_meV_per_atom": 100, "magnetic_order": "none"}, "notes_on_the_results": {"notes": ["By Löwdin's projections, Ge's p orbital along the axis of Vzz holds 0.84 electrons, and the two across it 0.85 each on average. These counts move charge from anions to cations, so they compare only between sites with like neighbours, and to about 0.03 electron. In our tests an imbalance of under 0.2 electron followed the gradient poorly.", "Where the asymmetry is near 1, Vzz's sign and axis say little."]}, "run_times": {"this_property": ["r²SCAN single point with electric field gradients, 2 runs (16 atoms): 16 s (7×7×7 k-mesh) and 29 s (9×9×9 k-mesh) on 16 vCPUs (Intel Xeon).", "r²SCAN single point (16 atoms, 7×7×7 k-mesh): 22 s on 16 vCPUs (Intel Xeon).", "Together these used 18 vCPU-minutes."]}}